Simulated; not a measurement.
{"formula": "MoFe6Al5", "space_group": "Immm", "property": "magnetic ground state among collinear orders", "method": {"name": "r²SCAN", "program": "dft", "known_error": "On metals of V to Ni other than oxides and halides in our tests, it told rightly whether a magnet has a net moment or is an antiferromagnet in 82 of 96, made strong magnets' net moments 14% too large on average, and gave moments to 13 of 22 that have no magnetic order. Its competing phases and elements may have used one too. Put on one zero, their energies agreed within 0.13 meV per atom in nine of ten, but about one magnetic run in fifty ended in another state."}, "notes": ["The moments are spins alone, and a site's is that within a sphere whose radius is about 0.4 of its atom's shortest bond.", "A label such as Fe1 counts that element's sites, in the structure's order.", "r²SCAN puts the magnetic metals Cr, Fe and Co too low in energy beside many of their compounds, so one that has been made can seem unstable, most of all where that element is among its competing phases.", "Plain r²SCAN's moments in the antiferromagnetic metals that we tested were about right where the measured ones are large, but 1 to 2 μB too high where those are about 2 μB or less. Plain r²SCAN also gives moments, small or large, to many metals that have no magnetic order."], "caution": "Some of these results are doubtful; see the notes after them.", "structure": {"cell": {"a": 4.27, "b": 5.579, "c": 12.772}, "sites": [["Mo", "2a", 0, 0, 0], ["Fe", "4h", 0, 0.2392, 0.5], ["Fe", "8l", 0, 0.2586, 0.1655], ["Al", "2d", 0.5, 0, 0.5], ["Al", "4i", 0, 0, 0.3277], ["Al", "4j", 0.5, 0, 0.1644]], "relaxed_in": "r²SCAN", "starting_structure": "a calculated one from the Alexandria database"}, "values": {"magnetic_order": "antiferromagnetic", "kind_of_order_is_decided_in_this_method": true, "net_moment_μB_per_formula_unit": 0.0, "site_moments_μB": {"Fe1": [2.26, -2.26], "Fe2": [2.13, -2.13]}, "list_of_orders": [{"order": "the ground state's order (spins opposed in none of the Fe1–Fe1 pairs at 2.67 Å, half of the Fe1–Fe2 pairs at 3.00 Å and half of the Fe2–Fe2 pairs at 3.04 Å)", "energy_meV_per_magnetic_atom": -143}, {"order": "spins opposed in none of the Fe1–Fe1 pairs at 2.67 Å, all of the Fe1–Fe2 pairs at 3.00 Å and all of the Fe2–Fe2 pairs at 3.04 Å", "energy_meV_per_magnetic_atom": -133}, {"order": "spins opposed in none of the Fe1–Fe1 pairs at 2.67 Å, all of the Fe1–Fe2 pairs at 3.00 Å and none of the Fe2–Fe2 pairs at 3.04 Å", "energy_meV_per_magnetic_atom": -117}, {"order": "spins opposed in all of the Fe1–Fe1 pairs at 2.67 Å, none of the Fe1–Fe2 pairs at 3.00 Å and none of the Fe2–Fe2 pairs at 3.04 Å", "energy_meV_per_magnetic_atom": -95}, {"order": "parallel spins", "energy_meV_per_magnetic_atom": 0}]}, "ground_state": {"method": "r²SCAN", "program": "dft", "energy_above_hull_meV_per_atom": 116}, "notes_on_the_results": {"notes": ["By their coarse meshes of k-points, the list's energies can be several meV off.", "Another structure of this formula, one from Alexandria in space group C2/m, lies 8 meV per atom below the crystal.", "Spins are parallel out to 2.91 Å, and opposed in half of the Fe1–Fe2 pairs at 3.00 Å and in half of the Fe2–Fe2 pairs at 3.04 Å. The spins form alternating (101) layers, 1.4 Å apart.", "This is the lowest state found from 40 collinear starts. The list's distances and energies, per Fe, are from rougher runs with fewer k-points, on one structure close to the final one. With the two compared states relaxed and with the full k-points, this state lies 55 meV per Fe below the state whose large Fe spins are parallel. The list leaves out further states, from −65 up.", "In its magnetic order, a distortion strains the crystal by up to 2.1% and shifts atoms by up to 0.02 Å, which is averaged out in the structure that is given."]}}